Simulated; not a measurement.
{"formula": "CsPbI3", "space_group": "Pnma", "property": "relaxed structure and ground state", "method": {"name": "LAK", "program": "VASP 6.6.1", "in_general": "The crystal is relaxed with density functional theory in VASP, a plane-wave PAW code, using LAK, a meta-GGA functional, with spin. DFT starts from a learned potential's guess (PET-MAD or PET-OMat) where that lies near the starting structure, and from the starting structure too where the guess goes far. A few collinear magnetic orders are tried wherever a moment survives, and the relaxation keeps the starting symmetry unless such an order lowers it. All this is at 0 K, for perfectly ordered crystals, without zero-point energy, spin–orbit coupling, a Hubbard U or long-range dispersion forces. VASP gives the energies, forces and stresses, and our own optimiser moves the atoms and the cell, with the stress corrected for the finite cutoff.", "caveats": ["Spin–orbit coupling, which is left out, may narrow this gap. In our tests on 186 insulators with lead, pooled over methods from PBE and r²SCAN to hybrids and G₀W₀, it took 0.3 eV off the gap in the median, and up to 1.4.", "Two forms have this group. This is the yellow one, and the black perovskite is calculated apart."]}, "structure": {"cell": {"a": 10.679, "b": 4.941, "c": 18.074}, "sites": [["Cs", "4c", 0.0857, 0.25, 0.1714], ["Pb", "4c", 0.3364, 0.25, 0.9368], ["I", "4c", 0.1969, 0.25, 0.7852], ["I", "4c", 0.3392, 0.25, 0.5028], ["I", "4c", 0.4701, 0.25, 0.1155]], "relaxed_in": "LAK", "starting_structure": "a measured one from the Crystallography Open Database", "before_relaxation": {"space_group": "Pnma", "cell": {"a": 10.45, "b": 4.796, "c": 17.76}, "sites": [["Cs", "4c", 0.0843, 0.25, 0.1709], ["Pb", "4c", 0.3397, 0.25, 0.938], ["I", "4c", 0.2009, 0.25, 0.7872], ["I", "4c", 0.3367, 0.25, 0.5016], ["I", "4c", 0.4681, 0.25, 0.1145]]}}, "values": {"volume_Å3_per_atom": 47.68, "density_g_per_cm3": 5.02, "formation_energy_eV_per_atom": -1.203, "band_gap_eV": 2.94, "least_direct_gap_eV": 2.96, "magnetic_order": "none"}, "measured": ["Measured at 295 K: a = 10.450 Å, b = 4.796 Å and c = 17.760 Å (Straus et al., Journal of the American Chemical Society, 2019; COD 4127358). The relaxed volume is 7.1% larger. In the measured cell, the relaxed fractional coordinates put every atom within 0.06 Å of its measured place."], "notes_on_the_results": {"notes": ["Relaxed CsPbI₃: space group Pnma, 20 atoms in the primitive cell, 47.68 Å³ per atom, 5.02 g/cm³", "Neighbours: Cs has 9 I at 3.97 to 4.23 Å. Pb has 6 I at 3.12 to 3.53 Å [PbI₆ octahedron, uneven bonds, angles 84 to 96°]. I1 has 1 Pb at 3.12 Å and 4 Cs (2 at 3.97 and 2 at 3.98 Å). I2 has 2 Pb at 3.32 Å (96° apart) and 3 Cs (2 at 4.00 and 1 at 4.10 Å). I3 has 3 Pb (2 at 3.36 and 1 at 3.53 Å) and 2 Cs at 4.04 and 4.23 Å.", "Formation energy: −1.203 eV per atom, from bcc Cs (space group Im-3m), fcc Pb (space group Fm-3m) and solid I₂ (space group Cmce).", "Magnetism: no moments survive from a start with parallel spins.", "Band gap (LAK): 2.94 eV, indirect, from a point near k = (0, 0.16, 0) to the zone-boundary point k = (0.5, 0, 0.5). The least direct gap is 2.96 eV, at a point near k = (0.39, 0, 0). Spin–orbit coupling, which is left out, may narrow this gap. In our tests on 186 insulators with lead, pooled over methods from PBE and r²SCAN to hybrids and G₀W₀, it took 0.3 eV off the gap in the median, and up to 1.4. Here k is in the reciprocal axes of the conventional cell."]}, "run_times": {"this_calculation": ["VASP, LAK single point (20 atoms, 6 k-points, spin-polarised, light settings): 7.7 min on 4 vCPUs (AMD EPYC).", "The learned potential PET-OMat, finite-difference Hessian to precondition DFT's relaxation, 2 runs (20 atoms): 13 s each on 4 vCPUs (AMD EPYC).", "VASP, LAK relaxation, 2 runs (20 atoms): 11 min (30 k-points, 3 steps) and 12 min (6 k-points, 5 steps) on 16 vCPUs.", "VASP, LAK single point with band energies (20 atoms, 12 k-points, bands at 78 k-points): 27 min on 16 vCPUs (AMD EPYC).", "Together these used 14 vCPU-hours."]}}